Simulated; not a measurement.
{"formula": "CoSb2S2O4F12", "space_group": "P-1", "property": "shifts of the vibrations at Γ with pressure", "method": {"name": "harmonic modes at Γ, from force constants by displacements in r²SCAN+U+rVV10, in cells with 2% less and more volume, with the shape and atoms relaxed, in the same magnetic order", "program": "The DFT code, with our own scripts for the modes and their slopes", "known_error": "We haven't tested a magnet's slopes against measurement, but in 14 insulators without moments, half of 62 measured slopes, all under 10 cm⁻¹ per GPa, were met within 0.4."}, "notes": ["A Grüneisen parameter is −d ln ν/d ln V, and a slope is that times the frequency over the bulk modulus, both at zero pressure and 0 K.", "Under 50 cm⁻¹ neither a Grüneisen parameter nor a slope counts as a value, since a small error in the forces can change them much.", "In our tests, two codes' Grüneisen parameters differed by up to 0.15 for lines above 170 cm⁻¹, and mostly by up to 0.4 for those from 90 to 150, and none under 90 was compared. For a line near 90 cm⁻¹ that pressure softens fast, they were −5.9 and −4.4.", "Polar modes are taken at their transverse frequencies.", "The cell's angles change too, so the axes' changes needn't add up to the volume's.", "The values leave out spin–orbit coupling.", "The remaining notes are on the crystal's structure and ground state.", "In our tests on five chlorides and bromides, the gap in r²SCAN with a U was up to 1.5 eV too narrow. We have tested no fluoride, whose gap may be several eV too narrow.", "r²SCAN+U+rVV10 can choose the wrong magnetic order, or give one to a crystal that really has none."], "caution": "Some of these results are doubtful; see the notes after them.", "values": {"highest_mode_slope_cm-1_per_GPa": -1.2, "highest_mode_gruneisen_parameter": -0.02, "least_gruneisen_parameter_of_modes_from_50_cm-1": -0.07, "modes": [{"frequency_cm-1": 41, "symmetry": "Ag", "allowed_in": "Raman", "gruneisen_parameter": null, "slope_cm-1_per_GPa": null, "kinetic_energy_and_motion": "Sb 46%, F 37%"}, {"frequency_cm-1": 54, "symmetry": "Ag", "allowed_in": "Raman", "gruneisen_parameter": 0.3, "slope_cm-1_per_GPa": 1.2, "kinetic_energy_and_motion": "F 66%"}, {"frequency_cm-1": 59, "symmetry": "Au", "allowed_in": "infrared", "gruneisen_parameter": 2.4, "slope_cm-1_per_GPa": 8.7, "kinetic_energy_and_motion": "F 46%, O 22%, S 15%"}, {"frequency_cm-1": 62, "symmetry": "Ag", "allowed_in": "Raman", "gruneisen_parameter": 2.0, "slope_cm-1_per_GPa": 7.7, "kinetic_energy_and_motion": "F 38%, S 28%, O 26%"}, {"frequency_cm-1": 66, "symmetry": "Ag", "allowed_in": "Raman", "gruneisen_parameter": 2.5, "slope_cm-1_per_GPa": 10.5, "kinetic_energy_and_motion": "F 41%, Sb 31%, O 18%"}, {"frequency_cm-1": 67, "symmetry": "Au", "allowed_in": "infrared", "gruneisen_parameter": 0.0, "slope_cm-1_per_GPa": -0.1, "kinetic_energy_and_motion": "F 85%"}, {"frequency_cm-1": 75, "symmetry": "Au", "allowed_in": "infrared", "gruneisen_parameter": 2.0, "slope_cm-1_per_GPa": 9.5, "kinetic_energy_and_motion": "O 43%, F 25%, S 21%"}, {"frequency_cm-1": 77, "symmetry": "Ag", "allowed_in": "Raman", "gruneisen_parameter": 1.1, "slope_cm-1_per_GPa": 5.4, "kinetic_energy_and_motion": "F 46%, Sb 26%, O 25%"}, {"frequency_cm-1": 91, "symmetry": "Au", "allowed_in": "infrared", "gruneisen_parameter": 1.4, "slope_cm-1_per_GPa": 7.8, "kinetic_energy_and_motion": "O 37%, F 30%, S 20%"}, {"frequency_cm-1": 91, "symmetry": "Ag", "allowed_in": "Raman", "gruneisen_parameter": 1.3, "slope_cm-1_per_GPa": 7.7, "kinetic_energy_and_motion": "O 46%, F 23%, S 22%"}, {"frequency_cm-1": 104, "symmetry": "Au", "allowed_in": "infrared", "gruneisen_parameter": 1.3, "slope_cm-1_per_GPa": 8.5, "kinetic_energy_and_motion": "F 47%, O 18%, Co 15%"}, {"frequency_cm-1": 105, "symmetry": "Ag", "allowed_in": "Raman", "gruneisen_parameter": 1.4, "slope_cm-1_per_GPa": 8.9, "kinetic_energy_and_motion": "F 76%"}, {"frequency_cm-1": 113, "symmetry": "Au", "allowed_in": "infrared", "gruneisen_parameter": 1.5, "slope_cm-1_per_GPa": 10.5, "kinetic_energy_and_motion": "F 67%"}, {"frequency_cm-1": 116, "symmetry": "Ag", "allowed_in": "Raman", "gruneisen_parameter": 2.0, "slope_cm-1_per_GPa": 14.6, "kinetic_energy_and_motion": "O 47%, F 39%"}, {"frequency_cm-1": 123, "symmetry": "Au", "allowed_in": "infrared", "gruneisen_parameter": 1.1, "slope_cm-1_per_GPa": 8.8, "kinetic_energy_and_motion": "O 71%, Co 15%"}, {"frequency_cm-1": 125, "symmetry": "Ag", "allowed_in": "Raman", "gruneisen_parameter": 1.1, "slope_cm-1_per_GPa": 9.0, "kinetic_energy_and_motion": "F 44%, O 23%, S 22%"}, {"frequency_cm-1": 143, "symmetry": "Ag", "allowed_in": "Raman", "gruneisen_parameter": 1.3, "slope_cm-1_per_GPa": 11.8, "kinetic_energy_and_motion": "F 43%, O 28%, S 28%"}, {"frequency_cm-1": 148, "symmetry": "Au", "allowed_in": "infrared", "gruneisen_parameter": 1.3, "slope_cm-1_per_GPa": 11.9, "kinetic_energy_and_motion": "S 53%, O 26%, F 17%"}, {"frequency_cm-1": 168, "symmetry": "Au", "allowed_in": "infrared", "gruneisen_parameter": 0.3, "slope_cm-1_per_GPa": 3.5, "kinetic_energy_and_motion": "F 65%, Co 22%"}, {"frequency_cm-1": 171, "symmetry": "Au", "allowed_in": "infrared", "gruneisen_parameter": 0.51, "slope_cm-1_per_GPa": 5.4, "kinetic_energy_and_motion": "F 86%"}, {"frequency_cm-1": 174, "symmetry": "Ag", "allowed_in": "Raman", "gruneisen_parameter": 0.5, "slope_cm-1_per_GPa": 5.4, "kinetic_energy_and_motion": "F 94%"}, {"frequency_cm-1": 177, "symmetry": "Au", "allowed_in": "infrared", "gruneisen_parameter": 0.52, "slope_cm-1_per_GPa": 5.7, "kinetic_energy_and_motion": "F 58%, Co 33%"}, {"frequency_cm-1": 187, "symmetry": "Ag", "allowed_in": "Raman", "gruneisen_parameter": 0.4, "slope_cm-1_per_GPa": 4.7, "kinetic_energy_and_motion": "F 90%"}, {"frequency_cm-1": 200, "symmetry": "Au", "allowed_in": "infrared", "gruneisen_parameter": 0.29, "slope_cm-1_per_GPa": 3.6, "kinetic_energy_and_motion": "F 56%, Co 23%"}, {"frequency_cm-1": 205, "symmetry": "Ag", "allowed_in": "Raman", "gruneisen_parameter": 0.52, "slope_cm-1_per_GPa": 6.7, "kinetic_energy_and_motion": "O 45%, F 35%, S 16%; turns SO₂ groups"}, {"frequency_cm-1": 225, "symmetry": "Ag", "allowed_in": "Raman", "gruneisen_parameter": 0.6, "slope_cm-1_per_GPa": 8.4, "kinetic_energy_and_motion": "F 70%, O 21%"}, {"frequency_cm-1": 226, "symmetry": "Au", "allowed_in": "infrared", "gruneisen_parameter": 0.28, "slope_cm-1_per_GPa": 3.9, "kinetic_energy_and_motion": "F 60%, O 24%"}, {"frequency_cm-1": 235, "symmetry": "Au", "allowed_in": "infrared", "gruneisen_parameter": 0.01, "slope_cm-1_per_GPa": 0.1, "kinetic_energy_and_motion": "F 60%, O 19%"}, {"frequency_cm-1": 252, "symmetry": "Ag", "allowed_in": "Raman", "gruneisen_parameter": 0.24, "slope_cm-1_per_GPa": 3.8, "kinetic_energy_and_motion": "F 52%, Sb 20%, O 18%"}, {"frequency_cm-1": 254, "symmetry": "Au", "allowed_in": "infrared", "gruneisen_parameter": -0.07, "slope_cm-1_per_GPa": -1.1, "kinetic_energy_and_motion": "F 73%, Sb 21%"}, {"frequency_cm-1": 256, "symmetry": "Ag", "allowed_in": "Raman", "gruneisen_parameter": 0.36, "slope_cm-1_per_GPa": 5.8, "kinetic_energy_and_motion": "F 59%, O 21%"}, {"frequency_cm-1": 261, "symmetry": "Au", "allowed_in": "infrared", "gruneisen_parameter": 0.13, "slope_cm-1_per_GPa": 2.2, "kinetic_energy_and_motion": "F 82%, Sb 17%"}, {"frequency_cm-1": 272, "symmetry": "Au", "allowed_in": "infrared", "gruneisen_parameter": 0.12, "slope_cm-1_per_GPa": 2.1, "kinetic_energy_and_motion": "F 86%"}, {"frequency_cm-1": 272, "symmetry": "Ag", "allowed_in": "Raman", "gruneisen_parameter": 0.37, "slope_cm-1_per_GPa": 6.3, "kinetic_energy_and_motion": "F 78%"}, {"frequency_cm-1": 276, "symmetry": "Ag", "allowed_in": "Raman", "gruneisen_parameter": 0.17, "slope_cm-1_per_GPa": 2.9, "kinetic_energy_and_motion": "F 89%"}, {"frequency_cm-1": 280, "symmetry": "Ag", "allowed_in": "Raman", "gruneisen_parameter": -0.03, "slope_cm-1_per_GPa": -0.5, "kinetic_energy_and_motion": "F 78%"}, {"frequency_cm-1": 283, "symmetry": "Au", "allowed_in": "infrared", "gruneisen_parameter": 0.21, "slope_cm-1_per_GPa": 3.6, "kinetic_energy_and_motion": "F 83%"}, {"frequency_cm-1": 295, "symmetry": "Ag", "allowed_in": "Raman", "gruneisen_parameter": 0.39, "slope_cm-1_per_GPa": 7.2, "kinetic_energy_and_motion": "F 83%"}, {"frequency_cm-1": 320, "symmetry": "Au", "allowed_in": "infrared", "gruneisen_parameter": 0.37, "slope_cm-1_per_GPa": 7.5, "kinetic_energy_and_motion": "F 50%, Co 33%"}, {"frequency_cm-1": 322, "symmetry": "Ag", "allowed_in": "Raman", "gruneisen_parameter": 0.27, "slope_cm-1_per_GPa": 5.4, "kinetic_energy_and_motion": "F 84%"}, {"frequency_cm-1": 328, "symmetry": "Au", "allowed_in": "infrared", "gruneisen_parameter": 0.42, "slope_cm-1_per_GPa": 8.7, "kinetic_energy_and_motion": "F 49%, Co 23%"}, {"frequency_cm-1": 360, "symmetry": "Au", "allowed_in": "infrared", "gruneisen_parameter": 0.52, "slope_cm-1_per_GPa": 11.8, "kinetic_energy_and_motion": "Co 40%, F 26%, O 20%"}, {"frequency_cm-1": 498, "symmetry": "Ag", "allowed_in": "Raman", "gruneisen_parameter": 0.31, "slope_cm-1_per_GPa": 9.6, "kinetic_energy_and_motion": "F 97%; stretches Sb–F"}, {"frequency_cm-1": 511, "symmetry": "Au", "allowed_in": "infrared", "gruneisen_parameter": 0.23, "slope_cm-1_per_GPa": 7.3, "kinetic_energy_and_motion": "F 76%, O 16%; stretches Sb–F"}, {"frequency_cm-1": 529, "symmetry": "Ag", "allowed_in": "Raman", "gruneisen_parameter": 0.14, "slope_cm-1_per_GPa": 4.6, "kinetic_energy_and_motion": "O 66%, S 22%; bends SO₂ groups"}, {"frequency_cm-1": 540, "symmetry": "Au", "allowed_in": "infrared", "gruneisen_parameter": 0.19, "slope_cm-1_per_GPa": 6.6, "kinetic_energy_and_motion": "O 59%, F 23%, S 17%; bends SO₂ groups"}, {"frequency_cm-1": 546, "symmetry": "Au", "allowed_in": "infrared", "gruneisen_parameter": 0.22, "slope_cm-1_per_GPa": 7.6, "kinetic_energy_and_motion": "F 94%; stretches Sb–F"}, {"frequency_cm-1": 571, "symmetry": "Ag", "allowed_in": "Raman", "gruneisen_parameter": 0.23, "slope_cm-1_per_GPa": 8.3, "kinetic_energy_and_motion": "F 89%; stretches Sb–F"}, {"frequency_cm-1": 618, "symmetry": "Au", "allowed_in": "infrared", "gruneisen_parameter": 0.09, "slope_cm-1_per_GPa": 3.4, "kinetic_energy_and_motion": "F 93%; stretches Sb–F"}, {"frequency_cm-1": 622, "symmetry": "Ag", "allowed_in": "Raman", "gruneisen_parameter": 0.12, "slope_cm-1_per_GPa": 4.5, "kinetic_energy_and_motion": "F 92%; stretches Sb–F"}, {"frequency_cm-1": 646, "symmetry": "Ag", "allowed_in": "Raman", "gruneisen_parameter": 0.03, "slope_cm-1_per_GPa": 1.1, "kinetic_energy_and_motion": "F 84%, Sb 16%; stretches Sb–F"}, {"frequency_cm-1": 647, "symmetry": "Au", "allowed_in": "infrared", "gruneisen_parameter": 0.03, "slope_cm-1_per_GPa": 1.1, "kinetic_energy_and_motion": "F 85%; stretches Sb–F"}, {"frequency_cm-1": 664, "symmetry": "Au", "allowed_in": "infrared", "gruneisen_parameter": 0.08, "slope_cm-1_per_GPa": 3.5, "kinetic_energy_and_motion": "F 89%; stretches Sb–F"}, {"frequency_cm-1": 666, "symmetry": "Ag", "allowed_in": "Raman", "gruneisen_parameter": 0.08, "slope_cm-1_per_GPa": 3.4, "kinetic_energy_and_motion": "F 87%; stretches Sb–F"}, {"frequency_cm-1": 673, "symmetry": "Au", "allowed_in": "infrared", "gruneisen_parameter": 0.09, "slope_cm-1_per_GPa": 3.8, "kinetic_energy_and_motion": "F 78%, Sb 21%; stretches Sb–F"}, {"frequency_cm-1": 688, "symmetry": "Ag", "allowed_in": "Raman", "gruneisen_parameter": 0.13, "slope_cm-1_per_GPa": 5.6, "kinetic_energy_and_motion": "F 77%, Sb 23%; stretches Sb–F"}, {"frequency_cm-1": 1127, "symmetry": "Au", "allowed_in": "infrared", "gruneisen_parameter": -0.02, "slope_cm-1_per_GPa": -1.4, "kinetic_energy_and_motion": "O 75%, S 25%; stretches S–O"}, {"frequency_cm-1": 1137, "symmetry": "Ag", "allowed_in": "Raman", "gruneisen_parameter": 0.01, "slope_cm-1_per_GPa": 0.7, "kinetic_energy_and_motion": "O 74%, S 25%; stretches S–O symmetrically"}, {"frequency_cm-1": 1313, "symmetry": "Au", "allowed_in": "infrared", "gruneisen_parameter": -0.01, "slope_cm-1_per_GPa": -0.7, "kinetic_energy_and_motion": "O 61%, S 39%; stretches S–O antisymmetrically"}, {"frequency_cm-1": 1319, "symmetry": "Ag", "allowed_in": "Raman", "gruneisen_parameter": -0.02, "slope_cm-1_per_GPa": -1.2, "kinetic_energy_and_motion": "O 60%, S 39%; stretches S–O antisymmetrically"}], "bulk_modulus_GPa": 16, "percent_change_of_axes_for_1_percent_of_volume": {"a": 0.23, "b": 0.15, "c": 0.56}}, "structure": {"cell": {"a": 4.913, "b": 7.674, "c": 8.28, "alpha": 97.97, "beta": 90.69, "gamma": 97.92}, "sites": [["Co", "1a", 0, 0, 0], ["Sb", "2i", 0.4656, 0.7628, 0.2372], ["S", "2i", -0.0267, 0.6782, 0.7018], ["O", "2i", 0.1055, 0.7928, 0.8458], ["O", "2i", 0.2958, 0.2891, 0.342], ["F", "2i", 0.1957, 0.9132, 0.1896], ["F", "2i", 0.2639, 0.7022, 0.417], ["F", "2i", 0.2575, 0.5743, 0.1], ["F", "2i", 0.2641, 0.3805, 0.734], ["F", "2i", 0.3274, 0.0396, 0.6395], ["F", "2i", 0.3522, 0.1632, 0.9553]], "relaxed_in": "r²SCAN+U+rVV10 (U = 2.3 eV on Co)", "starting_structure": "a measured one from the Crystallography Open Database"}, "ground_state": {"method": "r²SCAN+U+rVV10", "program": "dft", "energy_above_hull_meV_per_atom": 20, "magnetic_order": "ferromagnetic", "kind_of_order_is_decided_in_this_method": false}, "notes_on_the_results": {"notes": ["Those differ slightly, which adds to the error of any difference between the runs, and can by itself fail a check.", "In its harmonic spectrum, by frozen waves, a mode at Γ or on the zone's boundary is too soft, beside the calculation's noise, to be sure of its frequency or that it's real.", "The remaining notes are on the crystal's structure and ground state.", "Its volume ends 7% smaller than in the measured structure from which it began. The calculation leaves out thermal and zero-point expansion.", "The magnetic order is undecided, since the lowest states are too close to rank with confidence."]}, "run_times": {"this_property": ["r²SCAN+U+rVV10 relaxation in a fixed cell, 11 runs (21 atoms, 144 k-points, spin-polarised): from 29 s (1 step) to 3.8 min (7 steps) on 16 vCPUs (AMD EPYC), summing to 21 min.", "r²SCAN+U+rVV10 finite-difference Γ-point phonons with their ground state, 2 runs (21 atoms, 36 k-points, spin-polarised): 17 to 19 min each on 16 vCPUs (Intel Xeon).", "r²SCAN+U+rVV10 finite-difference Γ-point phonons with their ground state (21 atoms, 36 k-points, spin-polarised): 2.4 h on 16 vCPUs (AMD EPYC).", "Together these used 53 vCPU-hours."]}}